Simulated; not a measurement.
{"formula": "Mg2Sn2As3P", "space_group": "C2", "property": "band gap under pressure", "method": {"name": "r²SCAN+rVV10, from cells of slightly less and more volume with the shape and atoms relaxed, at 0 K", "program": "dft", "known_error": "In our tests of r²SCAN on nine mostly stiff crystals without moments, the gap's dE/d ln V was on average 1.0 eV from the measured one and its dE/dP 7 meV per GPa, though a soft crystal's error per GPa can be many times that."}, "notes": ["The slopes leave out spin–orbit coupling, which can change them.", "The remaining notes are on the crystal's structure and ground state.", "The gap in r²SCAN+rVV10 is typically 20 to 30% too narrow, by our tests."], "structure": {"cell": {"a": 13.186, "b": 6.044, "c": 6.004, "beta": 116.86}, "sites": [["Mg", "4c", 0.121, 0, 0.8629], ["Sn", "4c", 0.1242, 0.5105, 0.3777], ["As", "2a", 0, 0.2578, 0], ["As", "4c", 0.2502, 0.2579, 0.7533], ["P", "2b", 0, 0.7493, 0.5]], "relaxed_in": "r²SCAN+rVV10", "starting_structure": "a calculated one from the Open Quantum Materials Database"}, "values": {"gap_slope_with_pressure_meV_per_GPa": 86.0, "gap_slope_with_log_volume_eV": -4.92, "least_direct_gap_slope_with_log_volume_eV": -4.92, "hydrostatic_bulk_modulus_GPa": 57.2}, "ground_state": {"method": "r²SCAN+rVV10", "program": "dft", "energy_above_hull_meV_per_atom": 2, "band_gap_eV": 1.18, "band_gap_with_spin_orbit_eV": 1.13, "magnetic_order": "none"}, "notes_on_the_results": {"notes": ["With 2% less and more volume (steps of 0.02 in ln V), and the shape and atoms relaxed, the pressure changes by +1.19 and −1.10 GPa, which is a bulk modulus of 57.2 GPa. Each 1% of volume changes a by 0.34%, b by 0.31% and c by 0.35%, and the angles too.", "The r²SCAN+rVV10 gap changes by +99 meV when squeezed and by −98 meV when stretched, so dE/d ln V is −4.92 eV and dE/dP is 86.0 meV per GPa.", "The gap stays direct, so the least direct gap has nearly the same slope."]}, "run_times": {"this_property": ["r²SCAN+rVV10 relaxation in a fixed cell, 7 runs (8 atoms, 200 k-points): from 10 s (1 step) to 27 s (5 steps) on 16 vCPUs, summing to 2.1 min.", "r²SCAN+rVV10 single point with band energies, 3 runs (8 atoms, bands at 49 k-points): from 17 s (48 k-points) to 18 s (50 k-points) on 4 vCPUs (AMD EPYC), summing to 52 s.", "Together these used 37 vCPU-minutes."]}}